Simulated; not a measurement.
{"formula": "NaCa2TcH6", "space_group": "Fm-3m", "property": "orbital make-up of the electronic states", "method": {"name": "r²SCAN, with Löwdin's projections of the states", "program": "our DFT code", "known_error": "In our tests on 61 crystals, our DFT code and VASP agreed within 0.05 eV on a centre and 1 point on a share nine times in ten, but another choice of orbitals often changes a share by 10 to 60% of itself, and typically moves a centre by 0.1 eV, or by 0.3 for an early metal's d and 0.7 for a metal's p."}, "notes": ["Our DFT code projects the states on free atoms' orbitals, made orthogonal by Löwdin's method, and our own script averages over energy, so counts and shares are approximate.", "A shell's centre is the mean energy of the middle 80% of its filled states, over all its element's atoms, and its marks are the means around their 10% and 90% points. Its count includes its share of the bonds, so a formally empty shell has one too.", "Energies are from the valence-band top, and states are counted down to −12 eV. A shell may have gaps between its marks, so its centre is a mean and needn't be a level. Weight in a distant band can pull a mark far out, and the centre too.", "The shares of the highest filled and the lowest empty state are means over any states that are degenerate with them. Those within 0.3 eV can differ, since a flatter band nearby can outweigh that state.", "The rest of the states lies in shells that aren't named, such as most elements' outer s, or in no orbital, as between the atoms. Most metals' empty p shells aren't projected on, so their neighbours' counts and shares take in part of that weight.", "The empty d shell of Ca is projected on for the shares, and not for the counts.", "The d shell of Ca is wide enough to take in part of the neighbours' states, so its weight in the filled states can be too high.", "The remaining notes are on the crystal's structure and ground state.", "The gap in r²SCAN is typically 20 to 30% too narrow, by our tests."], "structure": {"cell": {"a": 7.551}, "sites": [["Na", "4a", 0, 0, 0], ["Ca", "8c", 0.25, 0.25, 0.25], ["Tc", "4b", 0.5, 0.5, 0.5], ["H", "24e", 0.268, 0, 0]], "relaxed_in": "r²SCAN", "starting_structure": "a calculated one from the Open Quantum Materials Database"}, "values": {"filled_shells": {"Tc 4d": {"electrons_per_atom": 6.8, "centre_eV": -0.99, "lower_mark_eV": -4.6, "upper_mark_eV": -0.1}, "H 1s": {"electrons_per_atom": 1.4, "centre_eV": -3.95, "lower_mark_eV": -5.8, "upper_mark_eV": -2.8}}, "shares_within_0.3_eV_of_the_valence_band_top_percent": {"Tc 4d": 86, "Ca 3d": 9, "H 1s": 1, "the rest": 4}, "shares_within_0.3_eV_of_the_conduction_band_bottom_percent": {"Tc 4d": 45, "Ca 3d": 34, "H 1s": 3, "the rest": 17}, "shares_of_the_highest_filled_state_percent": {"Tc 4d": 88, "Ca 3d": 10, "the rest": 2}, "shares_of_the_lowest_empty_state_percent": {"Tc 4d": 52, "Ca 3d": 26, "H 1s": 2, "the rest": 20}}, "ground_state": {"method": "r²SCAN", "program": "our DFT code", "energy_above_hull_meV_per_atom": 0, "magnetic_order": "none"}, "run_times": {"this_property": ["Our DFT code, r²SCAN single point with density of states, 2 runs (10 atoms, 6×6×6 k-mesh, 13×13×13 k-mesh for the density of states): 12 s each on 4 vCPUs (Intel Xeon).", "Of these, the runs added for the analysis of the shells (methods run: r²SCAN) used 48 vCPU-seconds.", "Of these, the runs added for the analysis of the band edges (methods run: r²SCAN) used 48 vCPU-seconds.", "A calculation may also rest on runs that weren't added for it."]}}